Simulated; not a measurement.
{"film": "amorphous Ga–Zn oxide (Ga:Zn = 1:1)", "defect": "an oxygen vacancy", "method": "Plane-wave PAW DFT in VASP 6.6.1, with the potentials In_d, Ga_d_GW, Zn, O and H, at 450 eV, in a periodic amorphous cell of about 72 metal atoms, made self-consistent at the one k-point (¼, ¼, ¼). Each run begins with a rough one in PBEsol, which in a charged cell gives a BRMIX warning, as it starts from neutral atoms. Every run is a single point at a structure that r²SCAN relaxed in our DFT code, in a cell that a learned potential had quenched. A defect's structure is a minimum from a search about one site. It needn't be the lowest there, nor its charge the stable one. The cell has one defect for about 100 O, and a uniform background cancels any charge. Its O are matched to the perfect film's by the least movement, which also names any vacant site, and a distance from the defect is from the nearest of that site and its H. r²SCAN and LAK are meta-GGAs, and HSE06 is a screened hybrid. A shift is a core electron's binding energy, as XPS sees it, less its element's mean in the perfect cell. An initial-state shift has no hole, and is that of the depth of r²SCAN's 1s level, for the metals too. A shift with the hole comes from the cost in total energy of taking an electron from one atom's O 1s, In 3d, Ga 2p or Zn 2p shell and out of the cell, while the valence electrons relax, without spin, and the atoms and the other core electrons are held. That cost less the 1s level's depth is set against its mean over eight O, or two atoms of that metal, drawn at random from the perfect cell, and the difference is added to the initial-state shift. A defect's cell is aligned with the perfect one on the levels of the half of the atoms that lie furthest from the defect. The atoms described are any hydroxyl's O, the nearest metal to any H on metal and, where electrons are trapped, the nearby metal or pair of metals whose spheres gain most s electrons in r²SCAN. Beside an H, those must also match the metals that hold the electrons in our DFT code. If that leaves no O or no metal, the most changed one is added, which is that within 4 Å whose 1s level the defect moves most, up or down. In, Ga and Zn count as bonded to O within 2.65, 2.35 and 2.5 Å, and to H within 2.45, 2.2 and 2.25, and H to O within 1.3.", "film's_making": "The film is modelled by 8 cubic, periodic and stoichiometric cells of 162 atoms, with no surface and no hydrogen of their own. A learned potential cooled each from a melt, at 10 K/ps from 1,900 to 700 K, at no pressure. r²SCAN relaxed the cells to zero pressure, though a cube keeps a shear stress of about 1 GPa, and aged them: it put a vacancy (neutral, and +2) or a proton at each O, or a hydride beside each metal atom, relaxed, undid that and relaxed again, and kept any form that was over 0.04 eV lower with no O–O or metal–metal bond. A wider search can still find lower ones. A sputtered or ALD film isn't made so, and its structure may differ.", "known_errors": "An initial-state shift can have the wrong sign beside a defect: in our first 450 or so defects, r²SCAN's hole added 0.4 to 1.0 eV at a hydroxyl, and took 0.3 to 1.0 eV from a metal with trapped electrons, 0.2 ± 0.1 from a hydride's metal and 0.1 ± 0.2 from an O beside a vacancy. Beside a charged defect that was alone, with no free carriers, the shifts would be roughly 0.2 eV higher for each positive charge and lower for each negative one, which can be 100% of them, and that isn't added. The few drawn atoms leave the zero of the shifts with a hole unsure by about 0.04 eV, or 8% of a shift of 0.5 eV. In five defects' cells, a cutoff of 600 eV or four k-points moved r²SCAN's shifts by at most 0.01 eV, or 2% of their mean size. Between gases, such shifts were within about 5% of those of PySCF with all electrons, though each metal had only two or three gases. No larger cell was tried, and no second code has repeated a film.", "lab_check": "Against hydroxyls' measured O 1s shifts in eight crystalline hydroxides and oxyhydroxides, r²SCAN's were 14% (0.16 eV) off on average, mostly too small, which passes our bar of 25%. LAK's and HSE06's were 12% off. In amorphous InGaZnO₄, ZnGa₂O₄ and ZnAl₂O₄, seven separations of O 1s from a metal's line, less the same in that metal's own oxide, were 92% (0.23 eV) off in r²SCAN, which misses that bar, though the sources themselves scatter by 0.1 to 0.3 eV. The shifts of metal–metal bonds in GaSe and InSe had the right sign and were 33% too small, but are too few for a test. No shift at a vacancy or a hydride was checked.", "series": "XPS shifts: oxygen vacancies in amorphous Ga–Zn oxide (Ga:Zn = 1:1)", "cell": {"name": "cell 2, site 98", "atoms_with_no_defect": "Ga36 Zn36 O90", "side_Å": 12.53, "film's_density_g/cm³": 5.17}, "charge": "+2", "metals_about_the_vacant_site_in_the_perfect_film": "GaZn3", "atoms_within_4_Å_of_the_defect_or_described_below,_by_their_numbers_in_this_cell,_xyz_in_Å": "the vacant site: 0.00 0.00 0.00; Ga 6: -0.12 -2.48 0.01; Zn 47: 2.15 -0.49 -1.41; O 150: -1.70 -1.92 -0.65; Zn 60: 1.16 2.37 0.29; Zn 44: -1.26 -0.84 -2.33; O 112: 2.62 -0.82 0.48; O 141: 2.19 1.51 -1.11; O 75: 0.63 -0.74 -2.73; O 85: -2.56 -0.60 1.86; O 157: 0.20 -2.79 1.72; O 83: -2.50 2.16 0.17; O 149: -0.28 2.45 -2.41; O 136: 1.07 -3.05 -1.24; O 84: 2.43 1.95 1.67; Ga 35: 2.95 0.23 1.97; Zn 63: 0.23 -1.77 3.32; O 146: -0.02 3.73 0.62; Ga 13: -3.35 1.03 1.43; O 76: -2.75 0.39 -2.60; Ga 30: 1.53 2.49 -2.55; Zn 51: -1.19 1.11 3.62", "about_this_form": ["The perfect film here is a lower form of the cell, to which the search for this defect led, though the drawn atoms are the first form's.", "The film doesn't go back once this defect is undone, so its changes include a lasting rearrangement."], "atoms": [{"line": "O 1s of atom 85", "is": "the most changed O within 4 Å", "neighbours_(and_how_many_O_each_metal_has)": "Ga at 1.86 Å (5 O), Zn at 1.93 Å (4 O), Zn at 1.95 Å (5 O)", "from_the_defect_Å": 3.22, "in_the_perfect_film": "Ga at 1.90 Å (4 O), Ga at 1.97 Å (5 O), Zn at 2.01 Å (4 O), Zn at 2.12 Å (5 O)", "moved_from_there_Å": 0.19, "initial-state_shift_in_r²SCAN_eV": -0.94, "of_which_the_change_from_the_perfect_film_eV": -1.28, "shift_with_the_hole_eV": {"r²SCAN": -1.02, "LAK": -1.04, "HSE06": -1.06}}, {"line": "Ga 2p of atom 6", "is": "the most changed metal within 4 Å", "neighbours": "O at 1.77, 1.80 and 1.81 Å; nearest metal Zn at 2.93 Å", "from_the_defect_Å": 2.48, "in_the_perfect_film": "O at 1.82, 1.86, 1.87 and 1.90 Å; nearest metal Zn at 2.76 Å", "moved_from_there_Å": 1.6, "initial-state_shift_in_r²SCAN_eV": 1.03, "of_which_the_change_from_the_perfect_film_eV": 0.93, "shift_with_the_hole_eV": {"r²SCAN": 0.99, "LAK": 0.95, "HSE06": 1.11}}], "other_atoms_within_4_Å": {"columns": "the atom (and its neighbours), its distance from the defect in Å, its initial-state shift in r²SCAN, and the change in that from the perfect film, in eV", "rows": ["Zn 47 (4 O) 2.62 0.44 0.60", "O 150 (Ga2Zn2) 2.64 0.60 0.69", "Zn 60 (3 O, was 4 O) 2.65 0.79 0.76", "Zn 44 (4 O) 2.78 0.66 0.57", "O 112 (GaZn2) 2.78 0.02 0.66", "O 141 (GaZn3) 2.88 0.58 0.47", "O 75 (Zn4) 2.89 0.12 0.64", "O 157 (GaZn2) 3.28 0.50 0.39", "O 83 (Ga2Zn) 3.30 -0.39 -0.08", "O 149 (GaZn2) 3.45 -0.31 0.16", "O 136 (Ga2Zn, was GaZn2) 3.46 0.43 0.96", "O 84 (Ga2Zn) 3.54 0.23 0.16", "Ga 35 (4 O) 3.55 0.32 0.32", "Zn 63 (4 O) 3.77 0.28 0.16", "O 146 (GaZn2) 3.78 -0.32 0.21", "Ga 13 (5 O) 3.78 -0.50 -0.54", "O 76 (GaZn3) 3.80 0.64 0.45", "Ga 30 (4 O) 3.88 0.03 0.17", "Zn 51 (3 O) 3.97 0.06 -0.18"]}, "initial-state_shifts_in_r²SCAN_of_the_cell's_89_O": {"mean_change_from_the_perfect_film_of_the_12_within_4_Å_eV": 0.29, "greatest_eV": {"here": 0.91, "at_the_same_sites_in_the_perfect_film": 0.79}, "number_over_+0.8_eV": {"here": 2, "at_the_same_sites_in_the_perfect_film": 0}}, "rough_addition_to_the_shifts_beside_the_defect_if_it_were_alone,_with_no_background_or_free_carriers,_as_a_point_charge_in_the_film's_calculated_static_permittivity_eV": 0.49, "mean_seconds_for_one_hole_on_16_vCPUs,_with_the_last_two_starting_from_r²SCAN's_orbitals": {"the start in PBEsol": 300, "r²SCAN": 330, "LAK": 338, "HSE06": 2544}, "run_times": ["r²SCAN ground state, with core levels and field gradients, in VASP, 2 runs (161 to 162 atoms): 366 to 987 s each on 16 vCPUs (AMD EPYC, Intel Xeon).", "single points with a core hole in r²SCAN, then LAK, then HSE06, in VASP, 2 runs (161 atoms): 2,841 to 4,185 s each on 16 vCPUs (AMD EPYC, Intel Xeon).", "LAK ground state, with core levels and field gradients, in VASP (161 atoms): 709 s on 16 vCPUs (AMD EPYC).", "HSE06 ground state, with core levels and field gradients, in VASP (161 atoms): 3,025 s on 16 vCPUs (AMD EPYC)."]}